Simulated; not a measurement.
{"formula": "Y2Ru3Al", "space_group": "P6_3/mmc", "property": "Mössbauer parameters", "of": {"nucleus": "99Ru"}, "method": {"name": "r²SCAN", "program": "dft", "known_error": "In our tests its isomer shifts missed 11 measured ones by 0.06 mm/s on average, of a range of 1.9."}, "notes": ["The parameters are for atoms at rest. Velocities are for the γ ray of 89.4 keV. The coupling is eQVzz, for the excited level's tabulated quadrupole moment Q of +231 mb (Stone, IAEA, INDC(NDS)-0833, 2021).", "The hyperfine field rests on the calculated magnetic order, leaves out its orbital and dipolar parts, which can be as large, and isn't given as a value. In our tests on two oxides, with parallel spins, it was 0.9 and 2.9 times the measured one.", "The isomer shift is against Ru metal, from the density at the nucleus by a straight line that is fitted to the measured shifts of 11 sites. Four of those are complex ions, which we calculated in salts of our own choice. We haven't compared this nucleus's calculated couplings with measured ones.", "The gradients are those of the magnetic state, whose order, uneven filling of the orbitals or slight distortion can give a site a gradient or an asymmetry that the structure's symmetry forbids.", "The remaining notes are on the crystal's structure and ground state.", "r²SCAN can give a metal moments that are too large, or that the real one lacks, and can choose the wrong order."], "caution": "The crystal's structure or ground state is in some doubt; see the notes after the results.", "values": {"sites": {"Ru": {"isomer_shift_mm_per_s": 0.02, "quadrupole_coupling_mm_per_s": -0.48, "Vzz_1e21_V_per_m2": -6.14, "asymmetry": 0.8, "Vzz_axis": "at right angles to c", "contact_hyperfine_field_T": null}}}, "structure": {"cell": {"a": 5.427, "c": 8.484}, "sites": [["Y", "4f", "1/3", "2/3", 0.0663], ["Ru", "6h", 0.8294, 0.6588, 0.25], ["Al", "2a", 0, 0, 0]], "relaxed_in": "r²SCAN", "starting_structure": "a calculated one from the Open Quantum Materials Database"}, "ground_state": {"method": "r²SCAN", "program": "dft", "energy_above_hull_meV_per_atom": 0, "magnetic_order": "ferromagnetic"}, "notes_on_the_results": {"notes": ["At Ru the calculation gives a contact hyperfine field of −21.2 T, counted as positive along the crystal's net spin moment.", "By Löwdin's projections, Ru's d orbitals hold 7.36 electrons, and dxy + dx²−y² − (dxz + dyz)/2 − dz² is +0.23, with z along the axis of Vzz. These counts move charge from anions to cations, so they compare only between sites with like neighbours, and to about 0.03 electron. A positive imbalance makes Vzz more positive, but uneven p orbitals, which aren't counted, often outweigh it.", "The remaining notes are on the crystal's structure and ground state.", "The ground state leaves out spin–orbit coupling, which is strong on Ru, and can change or remove the moments, and with them the order and any gap."]}, "run_times": {"this_property": ["r²SCAN single point with electric field gradients, 2 runs (12 atoms, spin-polarised): 22 s (486 k-points) and 28 s (1,152 k-points) on 16 vCPUs (AMD EPYC).", "r²SCAN single point (12 atoms, 486 k-points, spin-polarised): 22 s on 16 vCPUs (AMD EPYC).", "Together these used 19 vCPU-minutes."]}}